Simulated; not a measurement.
{"formula": "LiBaAs", "space_group": "P-6m2", "property": "Seebeck coefficient against doping and temperature", "of": {"carriers": "electrons"}, "method": {"name": "Boltzmann equation at a constant relaxation time, on HSE06's bands with spin–orbit coupling, as our own script fitted them to its levels and r²SCAN's", "program": "The DFT code and BoltzTraP2 26.3.1", "known_error": "In our tests on 16 doped crystals with gaps under 1 eV in r²SCAN, it missed 66 measured coefficients by 20 μV/K in the median, and nine in ten by under 70."}, "notes": ["Each mass is that of one parabolic band with as many electrons and the same conductivity or Seebeck coefficient.", "The values without an axis are for grains of all orientations side by side.", "While one sign of carrier conducts, the coefficient depends on how the relaxation time changes with energy, and not on its length. The second set of values has scattering in proportion to the density of states, which in doped crystals missed measurements by more, nearly always falling short, and sometimes had the wrong sign.", "Doping only moves the Fermi level in the static crystal's bands, which is crude at 10²¹ per cm³. Phonon drag and polarons are left out, and whether the crystal can be so doped or so heated isn't calculated.", "The remaining notes are on the crystal's structure and ground state.", "A real form can lie above another if it is made at high pressure or temperature. DFT can also misrank two forms, as r²SCAN puts rutile above anatase, and hcp Co above bcc."], "caution": "The crystal's structure or ground state is in some doubt; see the notes after the results.", "structure": {"cell": {"a": 4.506, "c": 4.571}, "sites": [["Li", "1a", 0, 0, 0], ["Ba", "1d", "1/3", "2/3", 0.5], ["As", "1e", "2/3", "1/3", 0]], "relaxed_in": "r²SCAN+rVV10", "starting_structure": "a calculated one from the Materials Project"}, "values": {"net_doping_per_cm3": [1e+18, 1e+19, 1e+20, 1e+21], "seebeck_coefficient_microvolt_per_K": {"300 K": [-326, -148, -48, -86], "600 K": [-438, -250, -133, -132], "900 K": [-573, -382, -234, -168]}, "seebeck_coefficient_with_scattering_by_density_of_states_microvolt_per_K": {"300 K": [-275, -103, -12, 125], "600 K": [-368, -180, -39, 72], "900 K": [-458, -264, -96, 31]}, "seebeck_coefficient_by_axis_microvolt_per_K": {"a": {"300 K": [-326, -147, -53, -118], "600 K": [-449, -264, -172, -174], "900 K": [-624, -435, -294, -210]}, "c": {"300 K": [-327, -148, -46, -61], "600 K": [-433, -244, -116, -97], "900 K": [-548, -357, -201, -130]}}, "conductivity_over_relaxation_time_1e18_per_ohm_m_s": {"300 K": [0.13, 1.3, 9.6, 34], "600 K": [0.11, 1.1, 7.5, 32], "900 K": [0.067, 0.65, 5.1, 28]}, "conductivity_over_relaxation_time_by_axis_1e18_per_ohm_m_s": {"a": {"300 K": [0.055, 0.53, 4.0, 23], "600 K": [0.047, 0.45, 3.4, 22], "900 K": [0.032, 0.32, 2.7, 21]}, "c": {"300 K": [0.29, 2.8, 21, 57], "600 K": [0.24, 2.3, 16, 51], "900 K": [0.14, 1.3, 9.9, 44]}}, "undoped_seebeck_coefficient_microvolt_per_K": {"600 K": -208, "900 K": -86}, "undoped_seebeck_coefficient_with_scattering_by_density_of_states_microvolt_per_K": {"600 K": -754, "900 K": -492}, "undoped_seebeck_coefficient_by_axis_microvolt_per_K": {"a": {"600 K": -320, "900 K": -120}, "c": {"600 K": -169, "900 K": -70}}, "undoped_conductivity_over_relaxation_time_1e18_per_ohm_m_s": {"600 K": 3.7e-05, "900 K": 0.0035}, "undoped_conductivity_over_relaxation_time_by_axis_1e18_per_ohm_m_s": {"a": {"600 K": 1.4e-05, "900 K": 0.0016}, "c": {"600 K": 8.3e-05, "900 K": 0.0071}}, "undoped_carriers_of_each_sign_per_cm3": {"600 K": 200000000000000.0, "900 K": 2.9e+16}, "fermi_level_above_the_conduction_band_bottom_eV": {"300 K": [-0.03, 0.05, 0.23, 0.39], "600 K": [-0.13, 0.0, 0.18, 0.36], "900 K": [-0.29, -0.11, 0.09, 0.31]}, "conductivity_mass_in_electron_masses": {"300 K": [0.21, 0.22, 0.29, 0.82], "600 K": [0.25, 0.27, 0.38, 0.89], "900 K": [0.42, 0.44, 0.55, 0.99]}, "seebeck_mass_in_electron_masses": {"300 K": [0.27, 0.28, 0.35, 3.0], "600 K": [0.32, 0.34, 0.56, 2.6], "900 K": [0.62, 0.65, 0.92, 2.4]}, "highest_power_factor_over_relaxation_time_1e10_W_per_m_K2_s": {"300 K": 25, "600 K": 55, "900 K": 81}, "doping_at_that_power_factor_per_cm3": {"300 K": 1e+21, "600 K": 1e+21, "900 K": 1e+21}, "seebeck_coefficient_at_that_power_factor_microvolt_per_K": {"300 K": -86, "600 K": -132, "900 K": -168}, "with_a_coefficient_of_at_least_100_microvolt_per_K": {"highest_power_factor_over_relaxation_time_1e10_W_per_m_K2_s": {"300 K": 2.8}, "doping_at_that_power_factor_per_cm3": {"300 K": 1e+19}, "seebeck_coefficient_at_that_power_factor_microvolt_per_K": {"300 K": -133}}, "gap_of_these_bands_eV": 1.2}, "ground_state": {"method": "r²SCAN+rVV10", "program": "dft", "energy_above_hull_meV_per_atom": 44, "magnetic_order": "none"}, "notes_on_the_results": {"notes": ["The bands are r²SCAN's, corrected by a fit to HSE06's own levels at 63 k-points. Near the edges the fit misses a point that is left out of it by about 1 meV, on average.", "The bands have a gap of 1.20 eV, against a gap of 0.97 eV in r²SCAN with spin–orbit coupling.", "Within 0.3 eV of their bottom, the conduction bands have minima at Γ (one valley).", "The sums count the calculated bands' states within 1.2 eV of the band edges, with BoltzTraP2's limit on the Fermi function's argument (fd._FD_XMAX) set to 60. For the second set, our script finds the mean squared velocity at each energy in bins of 0.005 meV, on up to eight randomly shifted k-meshes.", "BoltzTraP2 interpolated the bands from 142 k-points that symmetry leaves distinct, and misses further points near the edges by about 1 meV. As a check, the sums were repeated with those further points in the interpolation, with other random shifts. That changes the given tables of Seebeck coefficients and conductivities by 2% or less, with a coefficient's size taken as at least 86 μV/K and at most 500.", "The undoped values hang on the gap, and the coefficient above all on the assumption that electrons and holes have the same relaxation time. At 600 and 900 K they hold only for a perfect crystal, since a real one's defects can outnumber so few carriers. At 300 K so few carriers cross the gap that they aren't given.", "The highest power factor is sought among the dopings of 10¹⁷ to 10²¹ per cm³ that give the coefficient the carriers' own sign, and leave the Fermi level within 0.5 eV of the gap. At 300, 600 and 900 K it is still rising at one of those limits. At 300 K its coefficient is under 100 μV/K in size, so the carriers' own conduction of heat would leave a poor thermoelectric.", "The remaining notes are on the crystal's structure and ground state.", "The crystal lies 44 meV per atom above another structure of this formula, one built by analogy with a form of LiBaP, in space group P6_3/mmc.", "At its size, the gap in r²SCAN+rVV10 is typically 20 to 40% too narrow, by our tests, and can be under half the real one."]}, "run_times": {"this_property": ["r²SCAN single point, 2 runs (3 atoms): 7 s (5×5×5 k-mesh) and 7 s (8×8×8 k-mesh) on 4 vCPUs (AMD EPYC).", "r²SCAN single point with band energies, 2 runs (3 atoms, 7×7×7 k-mesh): 7 s (bands at 3 k-points) and 11 s (bands at 133 k-points) on 4 vCPUs (AMD EPYC).", "r²SCAN+SOC single point with band energies, 6 runs (3 atoms, 7×7×7 k-mesh): from 10 s (bands at 20 k-points) to 19 s (bands at 76 k-points) on 4 vCPUs (AMD EPYC), summing to 78 s.", "Gaussian-process model of a hybrid's correction to the bands, 3 runs: 1 s each on 4 vCPUs (AMD EPYC), summing to 3 s.", "HSE06+SOC single point with band energies, 2 runs (3 atoms, 5×5×5 k-mesh, light settings): 56 s (bands at 28 k-points) and 56 s (bands at 20 k-points) on 16 vCPUs (AMD EPYC).", "BoltzTraP2, band interpolation and Boltzmann transport, 2 runs (3 atoms, 8 bands): 44 s (142 irreducible k-points) and 52 s (174 irreducible k-points) on 4 vCPUs (AMD EPYC).", "BoltzTraP2, band interpolation and search for valleys (3 atoms, 8 bands, 142 irreducible k-points): 16 s on 4 vCPUs (AMD EPYC).", "Together these used 45 vCPU-minutes."]}}